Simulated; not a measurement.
{"series": "β-Hydride elimination from X in InX3, in the gas", "what_changes": "the ligand X", "about": "These values are gathered from the members' own records, and the series may have further members that aren't given here. A pair of members is compared in the methods that have both. The methods disagree on it if two put it in opposite orders, each by more than any stated margin, and it's otherwise too close to tell if one is within that margin. Signs are counted likewise. A percentage is null where the mean size is within the margin. Agreement between methods doesn't show that they're right.", "quantities": [{"quantity": "the reaction's enthalpy at 298 K, in kJ/mol", "methods_and_checks": ["Single points, in Gaussian bases, on PBE0-D3(BJ) structures, with shared vibrational and spin–orbit terms. CCSD(T) is in a triple-zeta basis, with MP2's correction to quadruple zeta. A member may never have been made. The check that follows covers only the members that are marked as within it. On 16 measured enthalpies of reductive elimination (of H2, CH4, SiH4 or a halogen, mostly from groups 13 and 14), ωB97M-V is off by a mean of 11 kJ/mol (3.7%), and passes the marks that were set beforehand."], "members": [{"member": "InEt3 (X = Et)", "ωB97M-V": 96.5, "PBE0-D3(BJ)": 110.3, "r²SCAN-D4": 102.1, "ωB97M(2)": 99.9, "CCSD(T)": 97.3}, {"member": "In(nPr)3 (X = nPr, propyl)", "ωB97M-V": 90.5, "PBE0-D3(BJ)": 100.7, "r²SCAN-D4": 92.7, "ωB97M(2)": 93.7, "CCSD(T)": 92.4}, {"member": "In(iPr)3 (X = iPr, isopropyl)", "ωB97M-V": 78.5, "PBE0-D3(BJ)": 90.2, "r²SCAN-D4": 81.6, "ωB97M(2)": 82.7, "CCSD(T)": 82.3}, {"member": "In(iBu)3 (X = iBu, isobutyl)", "ωB97M-V": 83.2, "PBE0-D3(BJ)": 90.3, "r²SCAN-D4": 82.9, "ωB97M(2)": 86.3, "CCSD(T)": 86.2}, {"member": "In(tBu)3 (X = tBu, tert-butyl)", "ωB97M-V": 69.5, "PBE0-D3(BJ)": 78.4, "r²SCAN-D4": 70.1, "ωB97M(2)": 74.4, "CCSD(T)": 75.6}, {"member": "In(vinyl)3 (X = vinyl, vinyl)", "ωB97M-V": 154.8, "PBE0-D3(BJ)": 173.8, "r²SCAN-D4": 164.4, "ωB97M(2)": 153.1, "CCSD(T)": 153.4}, {"member": "In(NHMe)3 (X = NHMe, methylamido)", "ωB97M-V": 90.7, "PBE0-D3(BJ)": 103.4, "r²SCAN-D4": 97.8, "ωB97M(2)": 94.7, "CCSD(T)": 92.7}, {"member": "In(NMe2)3 (X = NMe2, dimethylamido)", "ωB97M-V": 78.2, "PBE0-D3(BJ)": 87.7, "r²SCAN-D4": 81.6, "ωB97M(2)": 81.6, "CCSD(T)": 80.1}, {"member": "In(NEtMe)3 (X = NEtMe, ethylmethylamido)", "ωB97M-V": 67.2, "PBE0-D3(BJ)": 73.2, "r²SCAN-D4": 67.3, "ωB97M(2)": 69.9, "CCSD(T)": 69.8}, {"member": "In(NEt2)3 (X = NEt2, diethylamido)", "ωB97M-V": 74.7, "PBE0-D3(BJ)": 80.3, "r²SCAN-D4": 74.4, "ωB97M(2)": 76.1, "CCSD(T)": 76.6}, {"member": "In(NiPr2)3 (X = NiPr2, diisopropylamido)", "ωB97M-V": 67.5, "PBE0-D3(BJ)": 68.5, "r²SCAN-D4": 59.3, "ωB97M(2)": 66.5}, {"member": "In(OMe)3 (X = OMe, methoxo)", "ωB97M-V": 83.0, "PBE0-D3(BJ)": 93.3, "r²SCAN-D4": 94.2, "ωB97M(2)": 87.2, "CCSD(T)": 86.3}, {"member": "In(OEt)3 (X = OEt, ethoxo)", "ωB97M-V": 68.6, "PBE0-D3(BJ)": 76.1, "r²SCAN-D4": 77.3, "ωB97M(2)": 75.1, "CCSD(T)": 76.1}, {"member": "In(OiPr)3 (X = OiPr, isopropoxo)", "ωB97M-V": 68.5, "PBE0-D3(BJ)": 72.5, "r²SCAN-D4": 74.8, "ωB97M(2)": 74.8, "CCSD(T)": 77.4}], "agreement": {"margin": 4.0, "all methods": {"on_each_member's_sign": {"agree": 14, "disagree": 0}, "on_each_pair's_order": {"agree": 66, "disagree": 1, "too_close_to_tell": 24}}, "PBE0-D3(BJ) against ωB97M-V": {"on_each_member's_sign": {"agree": 14, "disagree": 0}, "on_each_pair's_order": {"agree": 72, "disagree": 0, "too_close_to_tell": 19}, "mean_difference": 9.09, "mean_absolute_difference_as_percent_of_the_mean_size": 10.9, "mean_absolute_difference_in_changes_between_members_as_percent_of_their_mean_size": 24.7}, "r²SCAN-D4 against ωB97M-V": {"on_each_member's_sign": {"agree": 14, "disagree": 0}, "on_each_pair's_order": {"agree": 70, "disagree": 0, "too_close_to_tell": 21}, "mean_difference": 3.51, "mean_absolute_difference_as_percent_of_the_mean_size": 5.7, "mean_absolute_difference_in_changes_between_members_as_percent_of_their_mean_size": 27.8}, "ωB97M(2) against ωB97M-V": {"on_each_member's_sign": {"agree": 14, "disagree": 0}, "on_each_pair's_order": {"agree": 72, "disagree": 0, "too_close_to_tell": 19}, "mean_difference": 3.19, "mean_absolute_difference_as_percent_of_the_mean_size": 4.3, "mean_absolute_difference_in_changes_between_members_as_percent_of_their_mean_size": 12.4}, "CCSD(T) against ωB97M-V": {"on_each_member's_sign": {"agree": 13, "disagree": 0}, "on_each_pair's_order": {"agree": 60, "disagree": 0, "too_close_to_tell": 18}, "mean_difference": 3.25, "mean_absolute_difference_as_percent_of_the_mean_size": 4.1, "mean_absolute_difference_in_changes_between_members_as_percent_of_their_mean_size": 14.5}}}, {"quantity": "the saddle point's enthalpy over the separate reactants at 298 K, in kJ/mol", "methods_and_checks": ["Single points, in Gaussian bases, on PBE0-D3(BJ) structures, with shared vibrational and spin–orbit terms. CCSD(T) is in a triple-zeta basis, with MP2's correction to quadruple zeta. A member may never have been made. The check that follows covers only the members that are marked as within it. A check on 9 measured activation energies (of β-hydride elimination from alkyls of B, Al and Ga, and of the decay of SiH4, Si2H6 and GeH4) missed its marks, as only 5 gave a saddle in PBE0. With ωB97M-V added for such saddles, 9 of the same cases give one, and ωB97M-V is off by a mean of 10 kJ/mol (6.3%), and most on Si2H6, whose saddle lies under its products. Its changes between like molecules are 83% off, and too few are clear for a verdict."], "members": [{"member": "InEt3 (X = Et)", "ωB97M-V": 141.5, "PBE0-D3(BJ)": 137.7, "r²SCAN-D4": 122.8, "ωB97M(2)": 142.1, "CCSD(T)": 140.1}, {"member": "In(nPr)3 (X = nPr, propyl)", "ωB97M-V": 143.0, "PBE0-D3(BJ)": 137.1, "r²SCAN-D4": 122.8, "ωB97M(2)": 142.1, "CCSD(T)": 141.8}, {"member": "In(iPr)3 (X = iPr, isopropyl)", "ωB97M-V": 138.8, "PBE0-D3(BJ)": 133.9, "r²SCAN-D4": 118.7, "ωB97M(2)": 139.2, "CCSD(T)": 138.0}, {"member": "In(iBu)3 (X = iBu, isobutyl)", "ωB97M-V": 125.8, "PBE0-D3(BJ)": 120.2, "r²SCAN-D4": 107.0, "ωB97M(2)": 125.2, "CCSD(T)": 125.9}, {"member": "In(tBu)3 (X = tBu, tert-butyl)", "ωB97M-V": 150.5, "PBE0-D3(BJ)": 144.3, "r²SCAN-D4": 131.6, "ωB97M(2)": 151.2, "CCSD(T)": 150.1}, {"member": "In(vinyl)3 (X = vinyl, vinyl)", "ωB97M-V": 223.0, "PBE0-D3(BJ)": 224.7, "r²SCAN-D4": 209.2, "ωB97M(2)": 224.2, "CCSD(T)": 224.3}, {"member": "In(NHMe)3 (X = NHMe, methylamido)", "ωB97M-V": 165.7, "PBE0-D3(BJ)": 161.7, "r²SCAN-D4": 146.3, "ωB97M(2)": 168.4, "CCSD(T)": 165.9}, {"member": "In(NMe2)3 (X = NMe2, dimethylamido)", "ωB97M-V": 161.2, "PBE0-D3(BJ)": 155.6, "r²SCAN-D4": 140.5, "ωB97M(2)": 163.0, "CCSD(T)": 160.6}, {"member": "In(NEtMe)3 (X = NEtMe, ethylmethylamido)", "ωB97M-V": 137.7, "PBE0-D3(BJ)": 134.5, "r²SCAN-D4": 120.5, "ωB97M(2)": 139.7, "CCSD(T)": 138.8}, {"member": "In(NEt2)3 (X = NEt2, diethylamido)", "ωB97M-V": 144.2, "PBE0-D3(BJ)": 140.2, "r²SCAN-D4": 127.5, "ωB97M(2)": 146.3, "CCSD(T)": 145.5}, {"member": "In(NiPr2)3 (X = NiPr2, diisopropylamido)", "ωB97M-V": 130.4, "PBE0-D3(BJ)": 126.5, "r²SCAN-D4": 114.0, "ωB97M(2)": 130.3}, {"member": "In(OMe)3 (X = OMe, methoxo)", "ωB97M-V": 133.0, "PBE0-D3(BJ)": 129.9, "r²SCAN-D4": 119.6, "ωB97M(2)": 138.2, "CCSD(T)": 137.9}, {"member": "In(OEt)3 (X = OEt, ethoxo)", "ωB97M-V": 124.7, "PBE0-D3(BJ)": 121.4, "r²SCAN-D4": 112.2, "ωB97M(2)": 129.8, "CCSD(T)": 130.8}, {"member": "In(OiPr)3 (X = OiPr, isopropoxo)", "ωB97M-V": 118.8, "PBE0-D3(BJ)": 114.9, "r²SCAN-D4": 107.1, "ωB97M(2)": 124.0, "CCSD(T)": 125.4}], "agreement": {"margin": 4.0, "all methods": {"on_each_member's_sign": {"agree": 14, "disagree": 0}, "on_each_pair's_order": {"agree": 75, "disagree": 0, "too_close_to_tell": 16}}, "PBE0-D3(BJ) against ωB97M-V": {"on_each_member's_sign": {"agree": 14, "disagree": 0}, "on_each_pair's_order": {"agree": 80, "disagree": 0, "too_close_to_tell": 11}, "mean_difference": -3.98, "mean_absolute_difference_as_percent_of_the_mean_size": 2.9, "mean_absolute_difference_in_changes_between_members_as_percent_of_their_mean_size": 7.6}, "r²SCAN-D4 against ωB97M-V": {"on_each_member's_sign": {"agree": 14, "disagree": 0}, "on_each_pair's_order": {"agree": 76, "disagree": 0, "too_close_to_tell": 15}, "mean_difference": -17.0, "mean_absolute_difference_as_percent_of_the_mean_size": 11.7, "mean_absolute_difference_in_changes_between_members_as_percent_of_their_mean_size": 13.7}, "ωB97M(2) against ωB97M-V": {"on_each_member's_sign": {"agree": 14, "disagree": 0}, "on_each_pair's_order": {"agree": 75, "disagree": 0, "too_close_to_tell": 16}, "mean_difference": 1.81, "mean_absolute_difference_as_percent_of_the_mean_size": 1.4, "mean_absolute_difference_in_changes_between_members_as_percent_of_their_mean_size": 9.3}, "CCSD(T) against ωB97M-V": {"on_each_member's_sign": {"agree": 13, "disagree": 0}, "on_each_pair's_order": {"agree": 64, "disagree": 0, "too_close_to_tell": 14}, "mean_difference": 1.32, "mean_absolute_difference_as_percent_of_the_mean_size": 1.4, "mean_absolute_difference_in_changes_between_members_as_percent_of_their_mean_size": 11.3}}}]}